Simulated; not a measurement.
{"step": "H2* → 2 H*", "face": "Al₃Ti(110)", "about": "Part of a network of reactions for the thermal atomic layer deposition of Al3Ti on itself. The slab was cut from the crystal at rev-vdW-DF2's lattice (a = 3.833, c = 8.610 Å), and is 8.1 Å thick, with its lowest 57% of atoms held and Al outermost. In rev-vdW-DF2 it had the lowest surface energy of 23 endings of 9 low-index faces that aren't polar, each in its smallest cell, at chemical potentials midway between those of the film's equilibria with its two neighbouring solids. In rev-vdW-DF2's tests of this slab with Cl, CO and an adatom, a finer k-mesh than the energies' moved an energy of adsorption by up to 0.03 eV (1.9%), a wider cell (where the site was the same) by 0.007 eV (0.5%), and more held layers by 0.07 eV (4.5%), where the percentages are of those energies' mean size.", "method": "Plane-wave PAW DFT in our DFT code. rev-vdW-DF2 made the structures and vibrations, from starts that learned potentials proposed, and r²SCAN+rVV10, optB88-vdW and RPBE are single points on those structures. optB88-vdW is close kin to rev-vdW-DF2, so their agreement shows little, and RPBE has no dispersion, so it binds large fragments too weakly. A star marks what is adsorbed. Each fragment is alone in its cell on a clean face, where a film that grows is crowded and rough. Energies are electronic, with no zero-point energy unless they say so. The slab is Al66Ti18, with its lowest 48 atoms held, in a cell of 1.40 nm² by 25 Å, with a dipole correction. Its k-mesh is 2×2 shifted for structures and 3×3 shifted for energies, which are extrapolated from a Gaussian smearing of 0.2 eV. Each energy had a search for lower electronic states. rev-vdW-DF2's also tested for a magnet, and the other methods have spin only where it found one. Wavenumbers are with the slab held still, so by the reduced mass the stretch of a bond to one of its atoms is too low, by up to about half where that atom is much the lighter. Reactants and products are each at their lowest found, and apart, from runs that aren't among those timed here. For a metal complex that any cycle doses, a whole silane, H2, O2, O3 and N2O, that is only among the forms in which it lands from the gas. Free molecules and solids were relaxed in rev-vdW-DF2 too, in cells and meshes of their own, and each method has one cutoff for them and the slab. Atoms count as bonded within 1.22 times the sum of their covalent radii plus 0.1 Å, and hollows of different stacking aren't told apart.", "search": "The learned potential PET-MAD began 18 scans and 40 guesses with the bonds half made, and refined the lowest, which it also tried at 24 other places. Another learned potential climbed from 32 copies of the lowest tops. DFT tried 2 of the lowest paths, and a lower one may exist. Moves between sites and conformers are taken to be faster than the step. One calculator jumped between all these structures, which is the likely cause of any warning on its trajectory's energy.", "known_errors": ["Against 15 barriers of small molecules on Ru, Rh, Ir and NiAl, derived from measurements (three are those of functionals that match molecular beams, one of them RPBE), the mean absolute error was 0.41 eV (46% of the mean size) in rev-vdW-DF2, 0.50 (55%) in r²SCAN+rVV10, 0.35 (39%) in optB88-vdW and 0.16 (18%) in RPBE. On average rev-vdW-DF2 put the 7 from the gas 0.56 eV (77%) too low, the 5 splittings on the surface 0.29 eV (31%) too low and the 3 recombinations 0.28 eV (22%) too high. In rev-vdW-DF2, 29 differences between them of over 0.2 eV (0.87 on average) were 58% off, and 86% had the right sign. So rev-vdW-DF2 missed our pass mark (0.2 eV and 25%, with differences under 50% off and 85% right in sign). RPBE met it. Trends between faces are barely tested. No measured case had a halogen, a precursor or a large ligand, or was on Mo or a silicide.", "A random 162 steps were searched again on PET-MAD alone, about three times as hard and from another seed. In rev-vdW-DF2 its top was over 0.1 eV lower (about 14% of a typical barrier) in 24, and that much higher in 11. Only 10 of the lower ones were converged saddles that lead to the products, and those were at most 0.5 eV lower.", "As a test of the program alone, VASP made r²SCAN+rVV10 single points on the same structures for 1099 steps of smaller fragments without spin. Its barriers differed from our DFT code's by a mean 0.004 eV (0.6% of their mean size), and by at most 0.03."], "outcome": "The top is a saddle that was converged on DFT's forces, with a negative curvature along its mode. DFT relaxations from its two sides gave the structures before and after it. Those could stop at 0.05 eV/Å, so either may be a shelf and no true minimum. It's the highest point of a path of several stages, not all of which DFT followed. The reactants are still whole on both sides of this saddle, so it only changes how they're bound. ", "top_above_the_reactants_eV": {"rev-vdW-DF2": 0.45, "r²SCAN+rVV10": 0.46, "optB88-vdW": 0.47, "RPBE": 0.55, "range": "0.10 eV, 21% of their mean size (0.02 eV without RPBE)"}, "top_above_the_free_molecule_eV": {"rev-vdW-DF2": 0.4, "r²SCAN+rVV10": 0.41, "optB88-vdW": 0.41, "RPBE": 0.56, "range": "0.16 eV, 36% of their mean size (0.01 eV without RPBE)", "signs": "agree"}, "reaction_energy_eV": {"rev-vdW-DF2": -0.25, "r²SCAN+rVV10": -0.32, "optB88-vdW": -0.21, "RPBE": 0.02, "range": "0.34 eV, 170% of their mean size (0.11 eV without RPBE)", "signs": "too near zero to tell"}, "rates": {"about": "By transition-state theory, at kT/h over the highest in free energy of the top and the two sides, with no tunnelling, diffusion or count of equivalent paths. Where two fragments meet, a constant is per site, and is to be multiplied by both coverages. The adsorbate's atoms vibrate harmonically on a rigid slab, with imaginary modes and those under 50 cm⁻¹ raised to that, which understates the entropy of what is loosely bound.", "°C": [200, 300, 400], "forward": {"rev-vdW-DF2_zero_point_change_to_the_top_eV": 0.03, "rev-vdW-DF2_prefactor_over_the_top_at_300_°C_per_s": "2.9e+10", "log10_rate_constant_per_s": {"rev-vdW-DF2": [5.3, 6.2, 6.7], "r²SCAN+rVV10": [5.3, 6.2, 6.7], "optB88-vdW": [5.2, 6.0, 6.6], "RPBE": [4.3, 5.3, 6.0], "range": [1.0, 0.9, 0.7], "range_without_RPBE": [0.1, 0.2, 0.1]}}, "backward": {"rev-vdW-DF2_zero_point_change_to_the_top_eV": -0.01, "rev-vdW-DF2_prefactor_over_the_top_at_300_°C_per_s": "5.1e+13", "log10_rate_constant_per_s": {"rev-vdW-DF2": [6.2, 7.6, 8.6], "r²SCAN+rVV10": [5.4, 7.0, 8.1], "optB88-vdW": [6.4, 7.8, 8.8], "RPBE": [8.0, 9.1, 9.9], "range": [2.6, 2.1, 1.8], "range_without_RPBE": [1.0, 0.8, 0.7]}}, "from_the_gas": {"about": "Of an ideal gas that is trapped at every collision, and then either leaves or takes this step, on 15 sites a nm².", "collisions_per_site_and_s_at_10_Pa": [57000.0, 52000.0, 48000.0], "log10_chance_per_collision": {"rev-vdW-DF2": [-5.9, -5.0, -4.4], "r²SCAN+rVV10": [-6.0, -5.1, -4.4], "optB88-vdW": [-6.0, -5.1, -4.4], "RPBE": [-7.7, -6.5, -5.6], "range": [1.8, 1.5, 1.2], "range_without_RPBE": [0.1, 0.1, 0.0]}}}, "in_rev-vdW-DF2": {"apart": {"H2*": "no bond to the slab", "H*": "H to 2 Al and 1 Ti"}, "along_the_path": {"before": {"eV_against_the_top_on_the_structures_mesh": -0.44, "parting_H1–H2_Å": 0.75, "bonded": "no bond to the slab"}, "top": {"eV_against_the_top_on_the_structures_mesh": 0.0, "parting_H1–H2_Å": 0.78, "bonded": "no bond to the slab"}, "after": {"eV_against_the_top_on_the_structures_mesh": -0.3, "parting_H1–H2_Å": 0.9, "bonded": "H to 1 Ti (×2)"}}, "at_the_top": {"bonds_to_the_slab_Å": "none, and the nearest contact is 2.62 Å", "own_bonds_Å": {"H1–H2": 0.78}, "bader_charge_e": -0.11, "bader_charges_e": {"H1": -0.05, "H2": -0.05}, "work_function_eV": {"clean": 4.3, "with_it": 4.21}, "largest_move_of_a_slab_atom_Å": 0.14, "wavenumbers_cm-1": "420i 254 274 405 562 3772", "structure_Å": "H1 0.00 0.00 1.44; H2 -0.04 -0.77 1.45"}}, "run_times": ["a search for a fragment's poses with the learned potential PET-MAD (86 atoms): 191 s on 16 vCPUs (Intel Xeon).", "a search for a step's saddles with the learned potential PET-MAD (86 atoms): 923 s on 16 vCPUs (AMD EPYC).", "rev-vdW-DF2 search for a saddle and its ends in our DFT code, with the learned potential PET-MAD choosing the steps, 2 runs (86 atoms): 327 to 1,484 s each on 16 vCPUs (AMD EPYC).", "rev-vdW-DF2 relaxation of a slab in our DFT code (84 atoms): 22 s on 16 vCPUs (AMD EPYC).", "rev-vdW-DF2 single point on a slab in our DFT code, with a search for lower electronic states, 3 runs (84 to 86 atoms): 16 to 477 s each on 16 vCPUs (AMD EPYC, Intel Xeon).", "r²SCAN+rVV10 single point on a slab in our DFT code, with a search for lower electronic states, 2 runs (84 to 86 atoms): 87 to 88 s each on 16 vCPUs (AMD EPYC).", "optB88-vdW single point on a slab in our DFT code, with a search for lower electronic states, 2 runs (84 to 86 atoms): 23 to 43 s each on 16 vCPUs (AMD EPYC).", "RPBE single point on a slab in our DFT code, with a search for lower electronic states, 2 runs (84 to 86 atoms): 19 to 21 s each on 16 vCPUs (AMD EPYC).", "searches for saddles and their ends with a learned potential, and not DFT (86 atoms): 16 s on one shared H100.", "rev-vdW-DF2 force constants of an adsorbate by finite differences in our DFT code (86 atoms): 550 s on 16 vCPUs (Intel Xeon)."]}